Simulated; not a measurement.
{"film": "amorphous In–Zn oxide (In:Zn = 1:2)", "defect": "an oxygen vacancy", "method": "Plane-wave PAW DFT in VASP 6.6.1, with the potentials In_d, Ga_d_GW, Zn, O and H, at 450 eV, in a periodic amorphous cell of about 72 metal atoms, made self-consistent at the one k-point (¼, ¼, ¼). Each run begins with a rough one in PBEsol, which in a charged cell gives a BRMIX warning, as it starts from neutral atoms. Every run is a single point at a structure that r²SCAN relaxed in our DFT code, in a cell that a learned potential had quenched. A defect's structure is a minimum from a search about one site. It needn't be the lowest there, nor its charge the stable one. The cell has one defect for about 100 O, and a uniform background cancels any charge. Its O are matched to the perfect film's by the least movement, which also names any vacant site, and a distance from the defect is from the nearest of that site and its H. r²SCAN and LAK are meta-GGAs, and HSE06 is a screened hybrid. A shift is a core electron's binding energy, as XPS sees it, less its element's mean in the perfect cell. An initial-state shift has no hole, and is that of the depth of r²SCAN's 1s level, for the metals too. A shift with the hole comes from the cost in total energy of taking an electron from one atom's O 1s, In 3d, Ga 2p or Zn 2p shell and out of the cell, while the valence electrons relax, without spin, and the atoms and the other core electrons are held. That cost less the 1s level's depth is set against its mean over eight O, or two atoms of that metal, drawn at random from the perfect cell, and the difference is added to the initial-state shift. A defect's cell is aligned with the perfect one on the levels of the half of the atoms that lie furthest from the defect. The atoms described are any hydroxyl's O, the nearest metal to any H on metal and, where electrons are trapped, the nearby metal or pair of metals whose spheres gain most s electrons in r²SCAN. Beside an H, those must also match the metals that hold the electrons in our DFT code. If that leaves no O or no metal, the most changed one is added, which is that within 4 Å whose 1s level the defect moves most, up or down. In, Ga and Zn count as bonded to O within 2.65, 2.35 and 2.5 Å, and to H within 2.45, 2.2 and 2.25, and H to O within 1.3.", "film's_making": "The film is modelled by 7 cubic, periodic and stoichiometric cells of 156 atoms, with no surface and no hydrogen of their own. A learned potential cooled each from a melt, at 10 K/ps from 1,900 to 700 K, at no pressure. 1 more of this film's cells was dropped for beginning to crystallise. r²SCAN relaxed the cells to zero pressure, though a cube keeps a shear stress of about 1 GPa, and aged them: it put a vacancy (neutral, and +2) or a proton at each O, or a hydride beside each metal atom, relaxed, undid that and relaxed again, and kept any form that was over 0.04 eV lower with no O–O or metal–metal bond. A wider search can still find lower ones. A sputtered or ALD film isn't made so, and its structure may differ.", "known_errors": "An initial-state shift can have the wrong sign beside a defect: in our first 450 or so defects, r²SCAN's hole added 0.4 to 1.0 eV at a hydroxyl, and took 0.3 to 1.0 eV from a metal with trapped electrons, 0.2 ± 0.1 from a hydride's metal and 0.1 ± 0.2 from an O beside a vacancy. Beside a charged defect that was alone, with no free carriers, the shifts would be roughly 0.2 eV higher for each positive charge and lower for each negative one, which can be 100% of them, and that isn't added. The few drawn atoms leave the zero of the shifts with a hole unsure by about 0.04 eV, or 8% of a shift of 0.5 eV. In five defects' cells, a cutoff of 600 eV or four k-points moved r²SCAN's shifts by at most 0.01 eV, or 2% of their mean size. Between gases, such shifts were within about 5% of those of PySCF with all electrons, though each metal had only two or three gases. No larger cell was tried, and no second code has repeated a film.", "lab_check": "Against hydroxyls' measured O 1s shifts in eight crystalline hydroxides and oxyhydroxides, r²SCAN's were 14% (0.16 eV) off on average, mostly too small, which passes our bar of 25%. LAK's and HSE06's were 12% off. In amorphous InGaZnO₄, ZnGa₂O₄ and ZnAl₂O₄, seven separations of O 1s from a metal's line, less the same in that metal's own oxide, were 92% (0.23 eV) off in r²SCAN, which misses that bar, though the sources themselves scatter by 0.1 to 0.3 eV. The shifts of metal–metal bonds in GaSe and InSe had the right sign and were 33% too small, but are too few for a test. No shift at a vacancy or a hydride was checked.", "series": "XPS shifts: oxygen vacancies in amorphous In–Zn oxide (In:Zn = 1:2)", "cell": {"name": "cell 6, site 146", "atoms_with_no_defect": "In24 Zn48 O84", "side_Å": 12.61, "film's_density_g/cm³": 6.17}, "charge": "+2", "metals_about_the_vacant_site_in_the_perfect_film": "In2Zn2", "atoms_within_4_Å_of_the_defect_or_described_below,_by_their_numbers_in_this_cell,_xyz_in_Å": "the vacant site: 0.00 0.00 0.00; Zn 60: -1.28 0.77 -1.55; O 93: -0.45 2.48 -0.91; Zn 31: 0.78 -2.29 1.21; O 128: -2.59 0.93 -0.07; O 115: -1.44 -1.23 -2.04; In 4: -2.26 -0.30 1.60; O 136: 1.68 -0.76 2.13; In 19: 1.66 2.32 -0.83; O 92: -1.25 -2.10 1.75; Zn 71: 0.22 -2.21 -2.14; O 111: -0.99 0.91 2.83; O 103: 0.26 -3.14 -0.42; In 14: 1.14 1.07 2.85; O 75: 3.25 1.02 0.06; O 143: 1.57 2.77 1.22; O 86: 1.86 1.29 -2.66; Zn 55: 3.30 -0.65 0.96; O 138: 2.18 -1.99 -2.42; O 81: -1.56 1.02 -3.45; In 15: -2.43 3.10 0.33; O 90: 2.89 -2.59 0.81", "about_this_form": ["A wider search in r²SCAN has since found a lower form at this site and charge."], "atoms": [{"line": "O 1s of atom 93", "is": "the most changed O within 4 Å", "neighbours_(and_how_many_O_each_metal_has)": "Zn at 2.00 Å (4 O), In at 2.12 Å (5 O), In at 2.17 Å (5 O), In at 2.42 Å (6 O)", "from_the_defect_Å": 2.68, "in_the_perfect_film": "In at 2.07 Å (5 O), In at 2.16 Å (5 O), In at 2.19 Å (6 O)", "moved_from_there_Å": 0.65, "initial-state_shift_in_r²SCAN_eV": 0.08, "of_which_the_change_from_the_perfect_film_eV": 0.56, "shift_with_the_hole_eV": {"r²SCAN": -0.06, "LAK": -0.06, "HSE06": -0.03}}, {"line": "In 3d of atom 19", "is": "the most changed metal within 4 Å", "neighbours": "O at 2.10, 2.10, 2.12, 2.23 and 2.24 Å; nearest metal Zn at 2.98 Å", "from_the_defect_Å": 2.97, "in_the_perfect_film": "O at 2.10, 2.10, 2.12, 2.16 and 2.26 Å; nearest metal Zn at 2.99 Å", "moved_from_there_Å": 0.84, "initial-state_shift_in_r²SCAN_eV": 0.22, "of_which_the_change_from_the_perfect_film_eV": 0.34, "shift_with_the_hole_eV": {"r²SCAN": 0.13, "LAK": 0.14, "HSE06": 0.16}}], "other_atoms_within_4_Å": {"columns": "the atom (and its neighbours), its distance from the defect in Å, its initial-state shift in r²SCAN, and the change in that from the perfect film, in eV", "rows": ["Zn 60 (4 O) 2.15 0.34 0.23", "Zn 31 (5 O, was 4 O) 2.70 -0.10 0.13", "O 128 (In2Zn2) 2.76 0.49 0.17", "O 115 (Zn4) 2.78 0.47 0.22", "In 4 (5 O) 2.79 0.22 0.09", "O 136 (InZn3) 2.82 0.29 0.31", "O 92 (InZn3) 3.00 0.15 0.32", "Zn 71 (4 O) 3.08 0.07 0.07", "O 111 (In3) 3.13 -0.20 -0.05", "O 103 (InZn3) 3.18 -0.23 0.12", "In 14 (6 O) 3.25 0.02 0.29", "O 75 (InZn3) 3.40 0.22 0.16", "O 143 (In3Zn) 3.41 0.13 0.14", "O 86 (InZn2) 3.49 -0.06 -0.05", "Zn 55 (4 O) 3.50 0.16 0.17", "O 138 (InZn3) 3.82 0.32 0.06", "O 81 (InZn3) 3.92 -0.12 -0.13", "In 15 (6 O) 3.96 0.25 0.27", "O 90 (InZn4, was InZn3) 3.97 -0.01 0.13"]}, "initial-state_shifts_in_r²SCAN_of_the_cell's_83_O": {"mean_change_from_the_perfect_film_of_the_13_within_4_Å_eV": 0.15, "greatest_eV": {"here": 0.64, "at_the_same_sites_in_the_perfect_film": 0.61}, "number_over_+0.8_eV": {"here": 0, "at_the_same_sites_in_the_perfect_film": 0}}, "rough_addition_to_the_shifts_beside_the_defect_if_it_were_alone,_with_no_background_or_free_carriers,_as_a_point_charge_in_the_film's_calculated_static_permittivity_eV": 0.38, "mean_seconds_for_one_hole_on_16_vCPUs,_with_the_last_two_starting_from_r²SCAN's_orbitals": {"the start in PBEsol": 182, "r²SCAN": 301, "LAK": 332, "HSE06": 1834}, "run_times": ["r²SCAN ground state, with core levels and field gradients, in VASP, 2 runs (155 to 156 atoms): 397 to 451 s each on 16 vCPUs (AMD EPYC, Intel Xeon).", "single points with a core hole in r²SCAN, then LAK, then HSE06, in VASP, 2 runs (155 atoms): 2,533 to 2,767 s each on 16 vCPUs (AMD EPYC).", "LAK ground state, with core levels and field gradients, in VASP (155 atoms): 626 s on 16 vCPUs (AMD EPYC).", "HSE06 ground state, with core levels and field gradients, in VASP (155 atoms): 2,039 s on 16 vCPUs (Intel Xeon)."]}